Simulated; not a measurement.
{"formula": "YFe2SiP", "space_group": "I4mm", "property": "magnetocrystalline anisotropy and orbital moments", "method": {"name": "r²SCAN with spin–orbit coupling, in the projected form, by second variation, summed by tetrahedra, without the spins' canting", "program": "dft", "known_error": "On 20 ferromagnetic metals in our tests, given their measured structures and orders, it had the measured easy direction for 16 and the anisotropy constant within a factor of two for 10, but another order can reverse its sign. r²SCAN has no unique form for spins that can tilt. On 60 random magnets with small cells, in the DFT code but with smearing, older PAW data and coarser k-meshes, the spin–orbit part in its multicollinear form, which we trust less, differed from the projected form's by a median of 21%, and had the other sign for 6."}, "notes": ["In the calculated order, spins are opposed in half of the Fe–Fe pairs at 2.75 Å and in all at 3.89 Å. The real crystal's pattern can be another.", "The anisotropy is for 0 K, and includes the dipolar energy. We haven't tested the orbital moments against measurements.", "The remaining notes are on the crystal's structure and ground state.", "r²SCAN puts the magnetic metals Cr, Fe and Co too low in energy beside many of their compounds, so one that has been made can seem unstable, most of all where that element is among its competing phases.", "r²SCAN can give a metal moments that are too large, or that the real one lacks, and can choose the wrong order."], "caution": "The crystal's structure or ground state is in some doubt; see the notes after the results.", "values": {"anisotropy_constant_MJ_per_m3": 0.37, "anisotropy_energy_meV_per_magnetic_atom": 0.085, "easy_axis": "[1 −1 0]", "hard_axis": "c", "direction_is_clear_of_the_k_point_error": true, "orbital_moments_μB": {"spins along [1 −1 0]": {"Fe": 0.06}, "spins along [110]": {"Fe": 0.057}}}, "structure": {"cell": {"a": 3.888, "c": 9.782}, "sites": [["Y", "2a", 0, 0, 0], ["Fe", "4b", 0, 0.5, 0.2446], ["Si", "2a", 0, 0, 0.3723], ["P", "2a", 0, 0, 0.6221]], "relaxed_in": "r²SCAN", "starting_structure": "a calculated one from the Open Quantum Materials Database"}, "ground_state": {"method": "r²SCAN", "program": "dft", "energy_above_hull_meV_per_atom": 154, "magnetic_order": "antiferromagnetic"}, "notes_on_the_results": {"notes": ["Spin–orbit coupling is added to the collinear state by second variation. In r²SCAN the spin moments within atomic spheres are Fe ±2.06 μB.", "The easiest direction is [1 −1 0]. Spins along [110] cost 0.085 meV per magnetic atom more, and along c, the hardest, 0.166. The barrier between the first two is K = 0.368 MJ/m³, to within about 0.028 from the k-points and how they are summed. The order has less symmetry than the crystal, and this is for the domain whose spins are reversed by the shortest step along [1 −1 1] and kept by that along [111].", "In meV per magnetic atom, the energy along [110] less that along [1 −1 0] is made of +0.023 from spin–orbit coupling in second variation with smearing, +0.008 from removing the smearing and +0.053 from the dipolar fields between the atoms (without a sample's shape). Half the change in each element's spin–orbit energy is Y +0.005, Fe +0.011, Si +0.001, P +0.003. That splits what two elements cause together equally between them, and would add up to the first part if second order were exact.", "Orbital moments are means over a site's atoms, projected on orthogonalised (Löwdin) atomic orbitals, in second variation, and positive where parallel to the atom's spin.", "The dipolar part is summed over the spin density of the run without spin–orbit coupling. It leaves out each atom's field on itself, taking an atom to be all the points that lie nearest to it. With touching spheres as the atoms, it would be +0.049 meV per magnetic atom, in place of +0.053.", "In its projected form, r²SCAN sees the spin density only along the direction that is being tested, so a tilt of the spins away from that direction has no exchange field. Symmetry lets the spins cant when they lie along some of these directions. The projected form leaves out the energy of that canting, which can exceed the whole anisotropy, and reverse its sign.", "The finest k-mesh has 2,048 points. The directions' energies are summed on it by tetrahedra, which have no smearing but converge more slowly with the k-mesh. The density, the spin and orbital moments and the elements' shares have a Gaussian smearing of 0.1 eV. The PAW data and the cutoff, of 561 eV, are the defaults of the DFT code.", "The remaining notes are on the crystal's structure and ground state.", "In its magnetic order, a distortion strains the crystal by up to 1.4%, which is averaged out in the structure that is given."]}, "run_times": {"this_property": ["r²SCAN single point (10 atoms, 256 k-points, spin-polarised): 51 s on 4 vCPUs (Intel Xeon).", "NumPy and SciPy, dipolar sum over the spin density: 7 s on 4 vCPUs (Intel Xeon).", "r²SCAN single point with force-theorem magnetic anisotropy, continued from the converged state, 2 runs (10 atoms, 256 k-points, spin-polarised): 1.9 min and 6.4 min (2,048-point k-mesh for the non-self-consistent bands) on 4 vCPUs (Intel Xeon).", "Together these used 37 vCPU-minutes."]}}